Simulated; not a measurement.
{"formula": "CaPd2InGa", "space_group": "P4/nmm", "property": "electric field gradients and quadrupole couplings", "method": {"name": "r²SCAN", "program": "our DFT code", "known_error": "In our tests on 74 crystals, 83 quadrupole couplings of various elements lay typically 10% from the measured ones, and within 25% four times in five, though small ones can be far off."}, "notes": ["The gradients are for atoms at rest. Vzz is the tensor's principal value of largest size. A coupling is the size of eQVzz/h, for the isotope's tabulated quadrupole moment Q (Stone, IAEA, INDC(NDS)-0833, 2021). A site's number counts its element's sites in the structure's order.", "Spin–orbit coupling is left out, which can move the gradients at and beside In. In our tests it moved some heavy elements' by next to nothing, and Bi's in Bi₂Se₃ by over half."], "caution": "Some of these results are doubtful; see the notes after them.", "structure": {"origin_choice": 2, "cell": {"a": 4.377, "c": 10.643}, "sites": [["Ca", "2c", 0.25, 0.25, 0.2313], ["Pd", "2a", 0.75, 0.25, 0], ["Pd", "2c", 0.25, 0.25, 0.6556], ["In", "2b", 0.75, 0.25, 0.5], ["Ga", "2c", 0.25, 0.25, 0.8851]], "relaxed_in": "r²SCAN", "starting_structure": "a calculated one from the Open Quantum Materials Database"}, "values": {"sites": {"Ca": {"Vzz_1e21_V_per_m2": 0.84, "asymmetry": 0.0, "isotope": "43Ca", "quadrupole_coupling_size_MHz": 0.826, "highest_NQR_line_MHz": 0.177}, "Pd1": {"Vzz_1e21_V_per_m2": 6.42, "asymmetry": 0.0, "isotope": "105Pd", "quadrupole_coupling_size_MHz": 102, "highest_NQR_line_MHz": 30.7}, "Pd2": {"Vzz_1e21_V_per_m2": -2.17, "asymmetry": 0.0, "isotope": "105Pd", "quadrupole_coupling_size_MHz": 34.6, "highest_NQR_line_MHz": 10.4}, "In": {"Vzz_1e21_V_per_m2": -3.81, "asymmetry": 0.0, "isotope": "115In", "quadrupole_coupling_size_MHz": 71.1, "highest_NQR_line_MHz": 11.9}, "Ga": {"Vzz_1e21_V_per_m2": -3.46, "asymmetry": 0.0, "Vzz_axis": "along c (towards a neighbouring Pd)", "isotope": "69Ga", "quadrupole_coupling_size_MHz": 14.3, "highest_NQR_line_MHz": 7.15}}}, "ground_state": {"method": "r²SCAN", "program": "our DFT code", "energy_above_hull_meV_per_atom": 43, "magnetic_order": "none"}, "notes_on_the_results": {"notes": ["By Löwdin's projections, Ga's p orbital along the axis of Vzz holds 0.82 electrons, and the two across it 0.76 each on average. These counts move charge from anions to cations, so they compare only between sites with like neighbours, and to about 0.03 electron. In our tests an imbalance of under 0.2 electron followed the gradient poorly.", "The gradient at Pd1 and Pd2 is what is left of large parts that cancel. In our repeats of gradients over 0.3 × 10²¹ V/m² that passed our other checks, our DFT code's and VASP's sizes differed by over a quarter at 3 of 36 sites of Pd and 12 of 55 of Pt.", "At Ca, Pd1, Pd2 and In, a coarser mesh of k-points may change the gradient by up to a quarter, or by 0.04 × 10²¹ V/m² where it is small."]}, "run_times": {"this_property": ["Our DFT code, r²SCAN single point with electric field gradients, 2 runs (10 atoms): 15 s (968 k-points) and 19 s (1,960 k-points) on 16 vCPUs (AMD EPYC).", "Our DFT code, r²SCAN single point (10 atoms, 432 k-points): 30 s on 4 vCPUs (AMD EPYC).", "Together these used 11 vCPU-minutes."]}}